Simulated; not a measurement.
{"step": "CHNH* → CNH* + H*", "face": "Mo(111)", "about": "Part of a network of reactions for the thermal atomic layer deposition of Mo on itself. The slab was cut from the crystal at rev-vdW-DF2's lattice (a = 3.149 Å), and is 9.7 Å thick, with its lowest 50% of atoms held. In rev-vdW-DF2 its surface energy is 8% above that of the lowest face that was tried, (110). In rev-vdW-DF2's tests of this slab with Cl, CO and an adatom, a finer k-mesh than the energies' moved an energy of adsorption by up to 0.03 eV (1.5%), a wider cell (where the site was the same) by 0.010 eV (0.6%), and more held layers by 0.06 eV (3.7%), where the percentages are of those energies' mean size.", "method": "Plane-wave PAW DFT in our DFT code. rev-vdW-DF2 made the structures and vibrations, from starts that learned potentials proposed, and r²SCAN+rVV10, optB88-vdW and RPBE are single points on those structures. optB88-vdW is close kin to rev-vdW-DF2, so their agreement shows little, and RPBE has no dispersion, so it binds large fragments too weakly. A star marks what is adsorbed. Each fragment is alone in its cell on a clean face, where a film that grows is crowded and rough. Energies are electronic, with no zero-point energy unless they say so. The slab is Mo84, with its lowest 42 atoms held, in a cell of 1.20 nm² by 25 Å, with a dipole correction. Its k-mesh is 2×2 shifted for structures and 3×3 shifted for energies, which are extrapolated from a Gaussian smearing of 0.2 eV. Each energy had a search for lower electronic states. rev-vdW-DF2's also tested for a magnet, and the other methods have spin only where it found one. Wavenumbers are with the slab held still, so by the reduced mass the stretch of a bond to one of its atoms is too low, by up to about half where that atom is much the lighter. Reactants and products are each at their lowest found, and apart, from runs that aren't among those timed here. Atoms count as bonded within 1.22 times the sum of their covalent radii plus 0.1 Å, and hollows of different stacking aren't told apart.", "search": "The learned potential PET-MAD began 18 scans and 40 guesses with the bonds half made, and refined the lowest, which it also tried at 24 other places. Another learned potential climbed from 32 copies of the lowest tops. DFT tried 4 of the lowest paths, and a lower one may exist. Moves between sites and conformers are taken to be faster than the step. One calculator jumped between all these structures, which is the likely cause of any warning on its trajectory's energy.", "known_errors": ["Against 15 barriers of small molecules on Ru, Rh, Ir and NiAl, derived from measurements (three are those of functionals that match molecular beams, one of them RPBE), the mean absolute error was 0.41 eV (46% of the mean size) in rev-vdW-DF2, 0.50 (55%) in r²SCAN+rVV10, 0.35 (39%) in optB88-vdW and 0.16 (18%) in RPBE. On average rev-vdW-DF2 put the 7 from the gas 0.56 eV (77%) too low, the 5 splittings on the surface 0.29 eV (31%) too low and the 3 recombinations 0.28 eV (22%) too high. In rev-vdW-DF2, 29 differences between them of over 0.2 eV (0.87 on average) were 58% off, and 86% had the right sign. So rev-vdW-DF2 missed our pass mark (0.2 eV and 25%, with differences under 50% off and 85% right in sign). RPBE met it. Trends between faces are barely tested. No measured case had a halogen, a precursor or a large ligand, or was on Mo or a silicide.", "A random 162 steps were searched again on PET-MAD alone, about three times as hard and from another seed. In rev-vdW-DF2 its top was over 0.1 eV lower (about 14% of a typical barrier) in 24, and that much higher in 11. Only 10 of the lower ones were converged saddles that lead to the products, and those were at most 0.5 eV lower.", "As a test of the program alone, VASP made r²SCAN+rVV10 single points on the same structures for 1099 steps of smaller fragments without spin. Its barriers differed from our DFT code's by a mean 0.004 eV (0.6% of their mean size), and by at most 0.03."], "outcome": "The top is a saddle that was converged on DFT's forces, with a negative curvature along its mode. DFT relaxations from its two sides gave the structures before and after it. Those could stop at 0.05 eV/Å, so either may be a shelf and no true minimum.", "top_above_the_reactants_eV": {"rev-vdW-DF2": 0.32, "r²SCAN+rVV10": 0.32, "optB88-vdW": 0.37, "RPBE": 0.33, "range": "0.05 eV, 15% of their mean size (0.05 eV without RPBE)"}, "reaction_energy_eV": {"rev-vdW-DF2": -0.4, "r²SCAN+rVV10": -0.46, "optB88-vdW": -0.41, "RPBE": -0.43, "range": "0.06 eV, 14% of their mean size (0.06 eV without RPBE)", "signs": "agree"}, "rates": {"about": "By transition-state theory, at kT/h over the highest in free energy of the top and the two sides, with no tunnelling, diffusion or count of equivalent paths. Where two fragments meet, a constant is per site, and is to be multiplied by both coverages. The adsorbate's atoms vibrate harmonically on a rigid slab, with imaginary modes and those under 50 cm⁻¹ raised to that, which understates the entropy of what is loosely bound.", "°C": [200, 300, 400], "forward": {"rev-vdW-DF2_zero_point_change_to_the_top_eV": -0.12, "rev-vdW-DF2_prefactor_over_the_top_at_300_°C_per_s": "7.2e+12", "log10_rate_constant_per_s": {"rev-vdW-DF2": [10.6, 11.0, 11.4], "r²SCAN+rVV10": [10.7, 11.1, 11.4], "optB88-vdW": [10.2, 10.7, 11.1], "RPBE": [10.6, 11.0, 11.3], "range": [0.5, 0.4, 0.3], "range_without_RPBE": [0.5, 0.4, 0.3]}}, "backward": {"rev-vdW-DF2_zero_point_change_to_the_top_eV": -0.01, "rev-vdW-DF2_prefactor_over_the_top_at_300_°C_per_s": "6.0e+12", "log10_rate_constant_per_s": {"rev-vdW-DF2": [5.1, 6.5, 7.5], "r²SCAN+rVV10": [4.7, 6.1, 7.1], "optB88-vdW": [4.6, 6.1, 7.1], "RPBE": [4.8, 6.2, 7.2], "range": [0.5, 0.4, 0.4], "range_without_RPBE": [0.5, 0.4, 0.4]}}}, "in_rev-vdW-DF2": {"apart": {"CHNH*": "C to 4 Mo; H to 1 Mo; N to 3 Mo", "CNH*": "C to 4 Mo; N to 3 Mo", "H*": "H to 2 Mo"}, "along_the_path": {"before": {"eV_against_the_top_on_the_structures_mesh": -0.33, "parting_C1–H2_Å": 1.14, "bonded": "C to 4 Mo; N to 3 Mo"}, "top": {"eV_against_the_top_on_the_structures_mesh": 0.0, "parting_C1–H2_Å": 1.43, "bonded": "C to 4 Mo; H to 1 Mo; N to 3 Mo"}, "after": {"eV_against_the_top_on_the_structures_mesh": -0.77, "parting_C1–H2_Å": 2.62, "bonded": "C to 4 Mo; H to 2 Mo; N to 3 Mo"}}, "at_the_top": {"bonds_to_the_slab_Å": {"C1–Mo(s)": [2.15, 2.2, 2.35, 2.44], "H2–Mo(s)": [1.84], "N3–Mo(s)": [2.29, 2.32, 2.42]}, "own_bonds_Å": {"C1–N3": 1.45, "N3–H4": 1.03}, "bader_charge_e": -1.39, "bader_charges_e": {"C1": -0.41, "H2": -0.17, "N3": -1.16, "H4": 0.35}, "work_function_eV": {"clean": 4.27, "with_it": 4.05}, "d_band_centre_of_the_bonded_atoms_when_clean_eV": -0.16, "largest_move_of_a_slab_atom_Å": 0.19, "wavenumbers_cm-1": "839i 199 284 301 401 466 685 732 944 1150 1576 3249", "structure_Å": "C1 0.00 0.00 0.47; H2 0.55 -1.17 1.08; N3 -1.33 -0.06 1.02; H4 -1.40 -0.03 2.05; Mo(s) -0.36 -0.32 -1.63; Mo(s) 1.34 1.69 -0.67; Mo(s) -1.16 2.00 0.03; Mo(s) 2.02 -0.77 0.05; Mo(s) -2.94 0.16 -0.64; Mo(s) -1.96 -2.17 0.03"}}, "run_times": ["a search for a fragment's poses with the learned potential PET-MAD (88 atoms): 113 s on 16 vCPUs (AMD EPYC).", "a search for a step's saddles with the learned potential PET-MAD (88 atoms): 477 s on 16 vCPUs (Intel Xeon).", "rev-vdW-DF2 search for a saddle and its ends in our DFT code, with the learned potential PET-MAD choosing the steps, 2 runs (88 atoms): 487 to 904 s each on 16 vCPUs (AMD EPYC, Intel Xeon).", "rev-vdW-DF2 relaxation of a slab in our DFT code (84 atoms): 71 s on 16 vCPUs (Intel Xeon).", "rev-vdW-DF2 single point on a slab in our DFT code, with a search for lower electronic states, 3 runs (84 to 88 atoms): 55 to 929 s each on 16 vCPUs (AMD EPYC, Intel Xeon).", "r²SCAN+rVV10 single point on a slab in our DFT code, with a search for lower electronic states, 2 runs (84 to 88 atoms): 183 to 295 s each on 16 vCPUs (AMD EPYC, Intel Xeon).", "optB88-vdW single point on a slab in our DFT code, with a search for lower electronic states, 2 runs (84 to 88 atoms): 81 to 412 s each on 16 vCPUs (Intel Xeon).", "RPBE single point on a slab in our DFT code, with a search for lower electronic states, 2 runs (84 to 88 atoms): 168 to 175 s each on 16 vCPUs (Intel Xeon).", "searches for saddles and their ends with a learned potential, and not DFT (88 atoms): 18 s on one shared H100.", "rev-vdW-DF2 force constants of an adsorbate by finite differences in our DFT code (88 atoms): 438 s on 16 vCPUs (AMD EPYC)."]}